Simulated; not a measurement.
{"formula": "C14H14Cl2HgN2O", "space_group": "P-1", "property": "Bader charges", "method": {"name": "r²SCAN+rVV10, with Bader's analysis of the density", "program": "our DFT code", "known_error": "In our tests on over 100 crystals, our DFT code's and VASP's mean charges of an element differed by 0.01 e in the median, and by about 0.3 e at most, in perchlorates, where our DFT code's match a calculation with all the electrons."}, "notes": ["Sites are numbered by element in the order of the structure's list, and are given only where an element's atoms differ by 0.05 e or more.", "A Bader charge is not an oxidation state: in a salt it's usually smaller, and in an alloy it also counts how the atoms share the space.", "Our own script averages the atoms' charges, and gives any maximum of the density on a bond between two like atoms of a non-metal or metalloid to those atoms.", "The values leave out spin–orbit coupling.", "The remaining notes are on the crystal's structure and ground state.", "In a crystal of molecules, the gap in r²SCAN+rVV10 was typically 35 to 45% narrower than by G₀W₀ in our tests."], "structure": {"cell": {"a": 7.738, "b": 9.221, "c": 10.396, "alpha": 95.19, "beta": 95.43, "gamma": 95.19}, "sites": [["N", "2i", 0.2284, 0.3839, 0.1842], ["N", "2i", 0.2494, 0.5381, 0.9735], ["H", "2i", 0.0398, 0.222, 0.4803], ["H", "2i", 0.0723, 0.4007, 0.564], ["H", "2i", 0.156, 0.9681, 0.8134], ["H", "2i", 0.1504, 0.7991, 0.9843], ["H", "2i", 0.2494, 0.8652, 0.4765], ["H", "2i", 0.1703, 0.0013, 0.5836], ["H", "2i", 0.2541, 0.2965, 0.5492], ["H", "2i", 0.2413, 0.1068, 0.372], ["H", "2i", 0.3533, 0.3576, 0.8835], ["H", "2i", 0.349, -0.0102, 0.1771], ["H", "2i", 0.3772, 0.1321, 0.9816], ["H", "2i", 0.3608, 0.6459, 0.5631], ["H", "2i", 0.3596, 0.4775, 0.7327], ["H", "2i", 0.3949, 0.9881, 0.5845], ["Hg", "2i", 0.1781, 0.6179, 0.1898], ["C", "2i", 0.1294, 0.321, 0.502], ["C", "2i", 0.1988, 0.7663, 0.8924], ["C", "2i", 0.2019, 0.861, 0.7962], ["C", "2i", 0.2124, 0.3107, 0.2875], ["C", "2i", 0.2556, 0.6273, 0.8717], ["C", "2i", 0.2544, 0.1661, 0.2879], ["C", "2i", 0.2608, 0.8199, 0.6766], ["C", "2i", 0.2676, 0.9233, 0.5738], ["C", "2i", 0.2862, 0.3217, 0.0767], ["C", "2i", 0.2995, 0.4089, 0.9674], ["C", "2i", 0.3142, 0.1012, 0.1774], ["C", "2i", 0.3308, 0.1789, 0.0698], ["C", "2i", 0.3144, 0.5845, 0.7516], ["C", "2i", 0.3159, 0.6799, 0.6562], ["O", "2i", 0.1545, 0.3894, 0.3852], ["Cl", "2i", 0.0218, 0.2058, 0.7722], ["Cl", "2i", 0.4704, 0.7557, 0.2834]], "relaxed_in": "r²SCAN+rVV10", "starting_structure": "a measured one from the Crystallography Open Database"}, "values": {"mean_charges_e": {"N": -1.32, "H": 0.08, "Hg": 0.9, "C": 0.22, "O": -1.17, "Cl": -0.59}, "charges_of_unlike_sites_e": {"H1": 0.05, "H2": 0.07, "H3": 0.08, "H4": 0.06, "H5": 0.04, "H6": 0.02, "H7": 0.08, "H8": 0.1, "H9": 0.14, "H10": 0.12, "H11": 0.09, "H12": 0.06, "H13": 0.09, "H14": 0.06, "C1": 0.4, "C2": -0.05, "C3": -0.04, "C4": 1.2, "C5": 0.4, "C6": 0.02, "C7": -0.01, "C8": -0.04, "C9": 0.53, "C10": 0.69, "C11": 0.0, "C12": 0.01, "C13": -0.05, "C14": -0.03, "Cl1": -0.53, "Cl2": -0.65}, "mean_basin_volumes_Å3": {"N": 13.1, "H": 6.4, "Hg": 23.3, "C": 10.0, "O": 14.5, "Cl": 33.0}}, "ground_state": {"method": "r²SCAN+rVV10", "program": "our DFT code", "energy_above_hull_meV_per_atom": 236, "magnetic_order": "none"}, "notes_on_the_results": {"notes": ["The remaining notes are on the crystal's structure and ground state.", "Its volume ends 7% smaller than in the measured structure from which it began. The calculation leaves out thermal and zero-point expansion."]}, "run_times": {"this_property": ["Our DFT code, r²SCAN+rVV10 single point with Bader charges (68 atoms, 60 k-points): 58 s on 16 vCPUs (Intel Xeon)."]}}